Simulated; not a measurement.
{"formula": "PaBr2Cl2", "space_group": "Cmmm", "property": "magnetic ordering temperature, exchange couplings and magnons", "method": {"name": "r²SCAN+rVV10 fit to collinear orders' energies, with a classical Monte Carlo", "program": "The DFT code and UppASD 6.0.2", "known_error": "Our tests had too few crystals with such spins to give its error."}, "notes": ["The couplings are from the energies of collinear orders, with the relaxed crystal held. 16 runs were made, in cells of up to 20 atoms. The k-meshes have 32 to 72 points.", "The Curie–Weiss temperature is much rougher than an ordering temperature, and can have the wrong sign where couplings compete.", "With the same couplings, quantum spins S would have mean-field and Curie–Weiss temperatures (S + 1)/S times as large as these classical ones.", "The remaining notes are on the crystal's structure and ground state.", "Few compounds of Pa have been made, so a missing competing phase is likelier than usual.", "A partly filled 5f shell has several states in r²SCAN, and a calculation can end in one that is up to 0.1 eV per atom above the lowest, with another gap and another ranking of the magnetic orders.", "r²SCAN puts the filled 5f levels of protactinium too high and the empty ones too low, so the real gap may be much wider than r²SCAN's, as it was by 1.5 to 2 eV in our tests of three dioxides.", "r²SCAN+rVV10 can choose the wrong magnetic order, or give one to a crystal that really has none."], "caution": "Some of these results are doubtful; see the notes after them.", "values": {"neel_temperature_K": null}, "structure": {"cell": {"a": 8.451, "b": 8.993, "c": 4.289}, "sites": [["Pa", "2a", 0, 0, 0], ["Br", "4h", 0.2279, 0, 0.5], ["Cl", "4i", 0, 0.2826, 0]], "relaxed_in": "r²SCAN+rVV10", "starting_structure": "a calculated one from the Alexandria database"}, "ground_state": {"method": "r²SCAN+rVV10", "program": "dft", "energy_above_hull_meV_per_atom": 99, "magnetic_order": "antiferromagnetic"}, "notes_on_the_results": {"notes": ["Those differ slightly, which adds to the error of any difference between the runs, and can by itself fail a check.", "The fit is too poor for any of the figures below to be given as a value. Such a misfit comes from couplings of more than two spins, from orbitals that are filled differently in different orders, or from longer couplings than could be fitted.", "They are fitted to E = −Σ J e·e over pairs of unit vectors, so a positive J favours parallel spins. There are 5 couplings, out to 8.6 Å, which take in those of longer bonds. Of the couplings, 4 are too small to tell from none, and taken as none. The fit misses the energies by 1.5 meV per spin, where those energies span 7.9 meV per spin. The spins are Pa 1.0 μB, by the orders' net moments. Spin–orbit coupling is left out, and the functional describes the f moments of Pa badly, so what follows may be far from the truth.", "The chief couplings in meV, each with the first atom's number of such neighbours and how their spins lie: Pa–Pa −0.62 (8 at 7.51 Å, opposed).", "All of one atom's couplings add up to: Pa +4.97 meV. In such a sum each counts as positive where it favours this order. In the model, parallel spins lie 5.0 meV per spin above this order, with the structure held.", "In the model this order is stable against every small turn, so no spiral, canting or other order lies lower.", "In a classical Monte Carlo (UppASD) it orders at 15 K, against 19 K in mean field. The Curie–Weiss temperature is −19 K for these classical spins.", "Magnons, by UppASD's linear spin-wave theory without anisotropy: their band is 9.9 meV wide, and long waves travel at 6.8 km/s.", "The remaining notes are on the crystal's structure and ground state.", "The ground state's moments on protactinium are the spins alone, without the orbital moments that spin–orbit coupling brings. The real moments on protactinium, and their order, may be quite different, or they may vanish."]}, "run_times": {"this_property": ["r²SCAN+rVV10 single point, 2 runs (10 atoms, spin-polarised): 25 s (4×4×4 k-mesh) and 26 s (72 k-points) on 4 vCPUs (Intel Xeon).", "r²SCAN+rVV10 single point, 4 runs (spin-polarised): from 7 s (10 atoms, 60 k-points) to 30 s (20 atoms, 32 k-points) on 16 vCPUs (Intel Xeon), summing to 82 s.", "r²SCAN+rVV10 single point, 4 runs (10 atoms, spin-polarised): from 77 s to 1.9 min (both of those: 72 k-points) on 4 vCPUs (Intel Xeon), summing to 6.4 min.", "r²SCAN+rVV10 single point, 6 runs (spin-polarised): from 29 s (10 atoms, 60 k-points) to 3.3 min (20 atoms, 32 k-points) on 16 vCPUs, summing to 7.8 min.", "UppASD, classical Heisenberg Monte Carlo temperature scan with the model's ground state and spin waves (2 spins and 8 couplings per cell, supercells of some thousands of spins): 17 s on 16 vCPUs (AMD EPYC).", "Together these used 3.0 vCPU-hours."]}}